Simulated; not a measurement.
{"formula": "GdCu4Au", "space_group": "F-43m", "property": "electric field gradients and quadrupole couplings", "method": {"name": "r²SCAN", "program": "dft", "known_error": "In our tests on 74 crystals, none a known magnet or with a U, 83 quadrupole couplings lay typically 10% from the measured ones, but small ones can be far off, and in four salts with nearly degenerate d orbitals Fe's Mössbauer splittings were mostly 1.6 to 3 times too large."}, "notes": ["The gradients are for atoms at rest. Vzz is the tensor's principal value of largest size. A coupling is the size of eQVzz/h, for the isotope's tabulated quadrupole moment Q (Stone, IAEA, INDC(NDS)-0833, 2021).", "Spin–orbit coupling is left out, which can move the gradients at and beside Gd and Au. In our tests it moved some heavy elements' by next to nothing, and Bi's in Bi₂Se₃ by over half.", "The gradients are those of the magnetic state, whose order, uneven filling of the orbitals or slight distortion can give a site a gradient or an asymmetry that the structure's symmetry forbids. Where it makes a site's atoms differ, the largest is given. An NQR line leaves out the hyperfine field of that order, which would split it.", "The remaining notes are on the crystal's structure and ground state.", "r²SCAN can choose the wrong magnetic order in a metal."], "caution": "The crystal's structure or ground state is in some doubt; see the notes after the results.", "structure": {"cell": {"a": 7.096}, "sites": [["Gd", "4a", 0, 0, 0], ["Cu", "16e", 0.6239, 0.6239, 0.6239], ["Au", "4c", 0.25, 0.25, 0.25]], "relaxed_in": "r²SCAN", "starting_structure": "a calculated one from the Materials Project"}, "values": {"sites": {"Gd": {"Vzz_1e21_V_per_m2": 0.0}, "Cu": {"Vzz_1e21_V_per_m2": -3.96, "asymmetry": 0.0, "Vzz_axis": "along ⟨111⟩", "isotope": "63Cu", "quadrupole_coupling_size_MHz": 21.1, "highest_NQR_line_MHz": 10.5}, "Au": {"Vzz_1e21_V_per_m2": 0.0}}}, "ground_state": {"method": "r²SCAN", "program": "dft", "energy_above_hull_meV_per_atom": 0, "magnetic_order": "ferromagnetic", "kind_of_order_is_decided_in_this_method": false}, "notes_on_the_results": {"notes": ["Among the atoms of Cu, Vzz lies along 4 different directions.", "By Löwdin's projections, Cu's d orbitals hold 9.76 electrons, and dxy + dx²−y² − (dxz + dyz)/2 − dz² is 0.00, with z along the axis of Vzz. These counts move charge from anions to cations, so they compare only between sites with like neighbours, and to about 0.03 electron. A positive imbalance makes Vzz more positive, but uneven p orbitals, which aren't counted, often outweigh it.", "The remaining notes are on the crystal's structure and ground state.", "The magnetic order is undecided, since the lowest states are too close to rank with confidence.", "A further run with spin–orbit coupling ended with markedly other moments than the ground state's, which may or may not be the coupling's doing."]}, "run_times": {"this_property": ["r²SCAN single point with electric field gradients, 2 runs (6 atoms, spin-polarised): 2.4 min (13×13×13 k-mesh) and 3.6 min (16×16×16 k-mesh) on 4 vCPUs (AMD EPYC).", "r²SCAN single point with electric field gradients (6 atoms, 13×13×13 k-mesh, spin-polarised): 97 s on 16 vCPUs (AMD EPYC).", "r²SCAN single point (6 atoms, 1,024 k-points, spin-polarised): 2.2 min on 4 vCPUs (AMD EPYC).", "Together these used 59 vCPU-minutes."]}}